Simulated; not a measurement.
{"formula": "BaSr2GaO4F", "space_group": "I4/mcm", "property": "point defect", "of": {"defect": "Si on Ga's site"}, "method": {"name": "HSE06 supercell at one k-point, with the atoms held where r²SCAN left them after a search in PBEsol, and corrected for its size", "program": "VASP 6.6.1, with our DFT code for the band gap and the permittivities, and pydefect 0.10.1 for the correction", "known_error": "Twenty donors' levels were 0.13 eV from measured ones on average, but the eight deeper than 0.1 eV were 0.3 off and the worst 1.2."}, "notes": ["Charges from +1 to −1 were calculated, in a supercell of 72 atoms whose images lie 9.8 Å apart. There, at one mean-value k-point, away from Γ, VASP relaxed ten defect structures with PBEsol, and then, with r²SCAN, the best at each charge that the defect held. A relaxation stops, often at its first step in the second functional, once it is predicted to gain under 4 meV more in the first or 8 meV in the second, and that gain is counted. One that runs out of steps may have up to 50 meV left. The size correction (after Kumagai and Oba) uses a static permittivity of 13.5 to 14.7 by axis.", "Only the nearest neighbours are listed, so longer bonds may be left out.", "The remaining notes are on the crystal's structure and ground state.", "The gap in r²SCAN is typically 20 to 30% too narrow, by our tests."], "caution": "Some of these results are doubtful; see the notes after them.", "structure": {"cell": {"a": 6.904, "c": 11.427}, "sites": [["Ba", "4a", 0, 0, 0.25], ["Sr", "8h", 0.1676, 0.6676, 0], ["Ga", "4b", 0, 0.5, 0.25], ["O", "16l", 0.1432, 0.6432, 0.3577], ["F", "4c", 0, 0, 0]], "relaxed_in": "r²SCAN", "starting_structure": "a calculated one from the Materials Cloud three-dimensional crystals database, as copied in the data set Massive Atomic Diversity"}, "values": {"host_band_gap_eV": 5.73, "stable_charges": [1, 0], "further_charges_may_be_stable": true, "transition_levels": [{"charges": "+1/0", "above_valence_band_eV": null, "below_conduction_band_eV": null}]}, "ground_state": {"method": "r²SCAN", "program": "our DFT code", "energy_above_hull_meV_per_atom": 0, "magnetic_order": "none"}, "notes_on_the_results": {"notes": ["VASP then ran HSE06 on two of the defect's structures and on the perfect cell, with the atoms held. Those are the states that were stable in r²SCAN or might become so, and the hybrid hasn't tested any other charge. The valence-band top is the perfect cell's highest level, moved by r²SCAN's step from its k-point to the true top, and the gap of 5.7 eV is HSE06's by our DFT code.", "As the Fermi level rises through the gap, the defect's charge goes from +1 to 0. (+1/0) isn't settled: at a charge of 0, the study in r²SCAN, with self-interaction taken out, traps its electron, and the hybrid binds it less than that study does, and by under 0.6 eV if at all, on a structure from that study. It isn't known whether the defect can turn negative.", "Counting from the valence-band top, the study from r²SCAN's energies, in the same gap, has (+1/0) at 5.06 eV. That study's energy at a charge of 0 isn't plain r²SCAN's, whose self-interaction tends to spread a carrier. The trapped electron's energy is taken from its orbital, as calculated in the same structure without that carrier. Not all of that study's levels are settled.", "At a charge of +1, it has 4 O at 1.65 Å, where Ga had 4 O at 1.86 Å.", "With self-interaction taken out, the study in r²SCAN traps an electron 0.67 eV from the conduction-band bottom, at a charge of 0. Methods can differ by half an eV or more on such a carrier, even on one structure.", "These further numbers aren't settled. A state at a charge of 0 isn't counted, since a carrier is bound less than in r²SCAN with its self-interaction taken out. If it is counted, then by HSE06's own states, at +1 and 0, (+1/0) lies 0.01 eV inside the conduction band.", "No starting structure put a second electron into the first one's distortion, so a state with two may lie lower than any here, which would deepen its level or add one.", "HSE06 often makes so wide a gap too narrow, by a few tenths of an eV or, in the widest, by over 2 eV, so levels may lie further from one edge or both than is given, and one just inside the true gap may be missed."]}, "run_times": {"this_property": ["Our DFT code, r²SCAN single point (18 atoms, 32 k-points): 5 s on 4 vCPUs (Intel Xeon 6975P-C).", "Our DFT code, HSE06 single point with band energies (18 atoms, 3×3×3 k-mesh, bands at 1 k-point): 40 s on 16 vCPUs (AMD EPYC).", "Our DFT code, r²SCAN single point with band energies (18 atoms, 75 k-points, bands at 4 k-points): 12 s on 4 vCPUs (AMD EPYC).", "Our DFT code, r²SCAN DFPT Γ-point phonons, permittivity and Born charges with their ground state (18 atoms, 32 k-points, further k-points of its own for the field's response): 28 s on 16 vCPUs (AMD EPYC).", "pydefect, finite-size charge corrections, 16 runs: 2 to 3 s each on 4 vCPUs, summing to 35 s.", "Its runs, timed or not, include those on the perfect crystal, and the semilocal search for the defect's structures."]}}